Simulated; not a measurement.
{"formula": "Ca4ZnIn2", "space_group": "R-3m", "property": "optical response and colour of a metal", "method": {"name": "r²SCAN", "program": "dft", "known_error": "In our tests on 21 metals, its reflectance near 633 nm missed the measured one by 4 percentage points in the median, but by 19 to 28 in copper, TiN and AuAl₂, and in an earlier test by 38 in VN."}, "notes": ["The spectrum is that of independent particles, without local fields or spin–orbit coupling. The free electrons' damping isn't calculated, but taken as 0.1 eV. The transitions between bands are smeared by 0.1 eV, and their lifetimes, which would smooth peaks and dips, are left out.", "A reflectance is a flat surface's at normal incidence, and the colour is that of its mirror reflection in daylight. They and ε are means over polarisations. The film is free-standing and has that mean ε, and the sunlight is AM1.5G. The sphere is far smaller than the wavelength, and a value for a range is a mean over photon energy. The dip is the lowest clear local minimum from 390 to 750 nm, and its place is only rough.", "These are the figures of the magnetic order that is given, and can change much with that order. The plasma energy and colour can be far off if the moments are false.", "The lowest plasmon is taken as the first energy at which ε₁ rises through zero with an ε₂ under 2, or under 5 if that zero is sharp. The strongest peak of energy loss can lie far higher. Over 8 eV ε₁ often grazes zero, so the plasmon can be many eV wide, and another zero could have counted. Its energy hasn't been tested against measurement."], "caution": "The crystal's structure or ground state is in some doubt; see the notes after the results.", "values": {"unscreened_plasma_energy_of_free_electrons_eV": 2.61, "least_unscreened_plasma_energy_over_polarisations_eV": 2.42, "polarisation_of_plasmon_and_onset": "across c", "lowest_plasmon_eV": 10.22, "interband_onset_eV": null, "reflectance_percent": {"450 nm": 54, "550 nm": 52, "633 nm": 47, "650 nm": 47}, "permittivity_at_633_nm": {"ε1": -0.79, "ε2": 12}, "dip_in_reflectance": {"wavelength_nm": 630, "reflectance_percent": 47}, "interband_ε2": {"0.5 eV": 53, "0.75 eV": 38, "1 eV": 30, "1.25 eV": 21, "1.5 eV": 17, "2 eV": 12, "3 eV": 6.6, "5 eV": 3.0}, "plasmonic_quality_−ε1/ε2_at_633_nm": 0.07, "colour_CIELAB": {"L*": 77, "a*": -2, "b*": -2, "C*": 3}, "sunlight_absorbed_by_an_opaque_piece_percent": 43, "daylight_through_a_10_nm_film_percent": 34, "width_of_hyperbolic_range_eV": 0.0, "absorption_of_a_small_sphere_in_water_um2_per_um3": {"400 to 700 nm": 27, "700 to 1350 nm": 7.7}, "mean_interband_ε2_from_800_to_2500_nm": 30}, "structure": {"cell": {"a": 5.334, "c": 26.418}, "sites": [["Ca", "6c", 0, 0, 0.1239], ["Ca", "6c", 0, 0, 0.3737], ["Zn", "3a", 0, 0, 0], ["In", "6c", 0, 0, 0.2509]], "relaxed_in": "r²SCAN", "starting_structure": "a calculated one from the Alexandria database"}, "ground_state": {"method": "r²SCAN", "program": "dft", "energy_above_hull_meV_per_atom": 79, "magnetic_order": "ferromagnetic", "kind_of_order_is_decided_in_this_method": false}, "notes_on_the_results": {"notes": ["The free electrons' plasma energy is 2.61 eV (2.7 across c and 2.4 along c). The plasmon is given for light polarised across c, where the crystal conducts best. With the transitions between bands, the lowest plasmon lies at 10.22 eV, where that polarisation's ε₁ rises through zero and ε₂, with the free electrons' part, is 0.33.", "Up to 8 eV, the mean ε₂ of the transitions between bands has a local peak of 4.0 at 5.6 eV. For light polarised across c, the ε₂ of the transitions between bands is already over 1 at 0.3 eV, the lowest energy that is looked at, so no onset is given. A clear window, in which it stays under 1 just above the plasmon, is looked for only where the plasmon lies under 5 eV.", "At 633 nm, by axis, ε is −1.8 + 11i across c and 1.1 + 13i along c. Depending on the polarisation, it reflects 47% across c and 45% along c, a contrast of 2 points.", "Between 0.5 and 5 eV, a small sphere of it in water absorbs with its most prominent peak at 4.88 eV, where its cross-section for each volume is 136 μm² per μm³ and ε is −2.1 + 3.2i. The sphere's plasmon needs ε₁ near −3.5 and a small ε₂.", "From 1.87 eV to 2.09 eV, ε₁ is negative for one polarisation and positive for another, and that is the widest of several such stretches. But to count as hyperbolic it has to be larger in size than ε₂ in both, and no such range is 0.05 eV wide. Within that stretch it comes nearest at 1.96 eV, where ε is −1.7 + 11i across c and 1.1 + 13i along c.", "The remaining notes are on the crystal's structure and ground state.", "The magnetic order is undecided, since a rougher run with opposed spins, which are slight within the atomic spheres, ended near or below parallel spins and wasn't followed up. DFT often gives a metal weak moments that the real one lacks, so this one's may not be real."]}, "run_times": {"this_property": ["r²SCAN single point with independent-particle optics (7 atoms, 500 k-points, 119 bands, k·p interpolation between the k-points, spin-polarised): 49 s on 16 vCPUs (AMD EPYC)."]}}